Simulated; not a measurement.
{"formula": "SrCuSb", "space_group": "I4_1md", "property": "electric field gradients and quadrupole couplings", "method": {"name": "r²SCAN+rVV10", "program": "dft", "known_error": "In our tests on 74 crystals, 83 quadrupole couplings of various elements lay typically 10% from the measured ones, and within 25% four times in five, though small ones can be far off."}, "notes": ["The gradients are for atoms at rest. Vzz is the tensor's principal value of largest size. A coupling is the size of eQVzz/h, for the isotope's tabulated quadrupole moment Q (Stone, IAEA, INDC(NDS)-0833, 2021).", "Spin–orbit coupling is left out, which can move the gradients at and beside Sb. In our tests it moved some heavy elements' by next to nothing, and Bi's in Bi₂Se₃ by over half."], "caution": "Some of these results are doubtful; see the notes after them.", "structure": {"cell": {"a": 4.479, "c": 15.462}, "sites": [["Sr", "4a", 0, 0, 0], ["Cu", "4a", 0, 0, 0.416], ["Sb", "4a", 0, 0, 0.5832]], "relaxed_in": "r²SCAN+rVV10", "starting_structure": "a calculated one from the Alexandria database"}, "values": {"sites": {"Sr": {"Vzz_1e21_V_per_m2": -1.93, "asymmetry": 0.93, "isotope": "87Sr", "quadrupole_coupling_size_MHz": 14.3, "highest_NQR_line_MHz": 2.2}, "Cu": {"Vzz_1e21_V_per_m2": 8.84, "asymmetry": 0.02, "Vzz_axis": "at right angles to c", "isotope": "63Cu", "quadrupole_coupling_size_MHz": 47.0, "highest_NQR_line_MHz": 23.5}, "Sb": {"Vzz_1e21_V_per_m2": -10.1, "asymmetry": 0.04, "isotope": "121Sb", "quadrupole_coupling_size_MHz": 132, "highest_NQR_line_MHz": 39.6}}}, "ground_state": {"method": "r²SCAN+rVV10", "program": "dft", "energy_above_hull_meV_per_atom": 59, "magnetic_order": "none"}, "notes_on_the_results": {"notes": ["Among the atoms of Cu, Vzz lies along 2 different directions.", "By Löwdin's projections, Cu's d orbitals hold 9.79 electrons, and dxy + dx²−y² − (dxz + dyz)/2 − dz² is −0.02, with z along the axis of Vzz. These counts move charge from anions to cations, so they compare only between sites with like neighbours, and to about 0.03 electron. A positive imbalance makes Vzz more positive, but uneven p orbitals, which aren't counted, often outweigh it.", "At Sr and Sb, a coarser mesh of k-points may change the gradient by up to a quarter, or by 0.04 × 10²¹ V/m² where it is small.", "Where the asymmetry is near 1, Vzz's sign and axis say little.", "The remaining notes are on the crystal's structure and ground state.", "The crystal lies 59 meV per atom above another structure of this formula, one from the Materials Project in space group P6_3/mmc.", "The ground state's bands, in r²SCAN+rVV10, touch or overlap only slightly, and that functional can close a real gap."]}, "run_times": {"this_property": ["r²SCAN+rVV10 single point with electric field gradients (6 atoms, 2,700 k-points): 18 s on 16 vCPUs (Intel Xeon).", "r²SCAN+rVV10 single point with electric field gradients (6 atoms, 1,200 k-points): 46 s on 4 vCPUs (Intel Xeon).", "r²SCAN+rVV10 single point (6 atoms, 576 k-points): 32 s on 4 vCPUs (Intel Xeon).", "Together these used 10 vCPU-minutes."]}}